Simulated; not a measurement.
{"formula": "RuPd3In4", "space_group": "P4/mmm", "property": "plasma frequency and Fermi velocity", "method": {"name": "r²SCAN", "program": "The DFT code and BoltzTraP2 26.3.1", "known_error": "In our tests on 28 metals, its plasma frequencies missed the measured ones by 13% in the median and were mostly too high, most of all in the magnets Fe and FeSn, at 1.7 and 2.6 times the measured."}, "notes": ["BoltzTraP2 interpolated the bands from 162 irreducible k-points. The sums over the Fermi surface are at 300 K, without spin–orbit coupling. The plasma frequency is Drude's, unscreened. All electrons are taken to have one mean free path λ, which isn't calculated. Correlations that make electrons heavier are left out."], "structure": {"cell": {"a": 3.238, "c": 13.088}, "sites": [["Ru", "1a", 0, 0, 0], ["Pd", "1b", 0, 0, 0.5], ["Pd", "2g", 0, 0, 0.2461], ["In", "2h", 0.5, 0.5, 0.119], ["In", "2h", 0.5, 0.5, 0.3738]], "relaxed_in": "r²SCAN", "starting_structure": "a calculated one from the Alexandria database"}, "values": {"plasma_frequency_eV": 5.19, "rms_fermi_velocity_1e5_m_per_s": 7.61, "resistivity_times_mean_free_path_1e-16_ohm_m2": 14.4, "lowest_plasma_frequency_eV": 4.12, "highest_plasma_frequency_eV": 5.65, "resistivity_times_mean_free_path_along_best_axis_1e-16_ohm_m2": 12.1, "resistivity_times_mean_free_path_along_worst_axis_1e-16_ohm_m2": 23.8}, "ground_state": {"method": "r²SCAN", "program": "dft", "energy_above_hull_meV_per_atom": 52, "magnetic_order": "none"}, "notes_on_the_results": {"notes": ["The plasma frequency is 5.65 eV in the ab plane and 4.12 along c, with a root mean square of 5.19. On their own k-mesh, these sums have 0.30 states per eV and atom at the Fermi level.", "The resistivity times λ is 12.1 × 10⁻¹⁶ Ω m² in the ab plane and 23.8 along c, with a harmonic mean of 14.4."]}, "run_times": {"this_property": ["r²SCAN single point with band energies, 2 runs (8 atoms, 324 k-points): 13 s (bands at 70 k-points) and 16 s (bands at 162 k-points) on 4 vCPUs (AMD EPYC).", "r²SCAN single point with band energies (8 atoms, 324 k-points, bands at 320 k-points): 11 s on 16 vCPUs (Intel Xeon).", "BoltzTraP2, band interpolation and Boltzmann transport, 2 runs (8 atoms, 6 bands): 7 s (162 irreducible k-points) and 8 s (70 irreducible k-points) on 4 vCPUs (AMD EPYC).", "Together these used 5.9 vCPU-minutes."]}}